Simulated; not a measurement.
{"formula": "Sc4FeGe8", "space_group": "Pmm2", "property": "electric field gradients and quadrupole couplings", "method": {"name": "r²SCAN", "program": "dft", "known_error": "In our tests on 74 crystals, none a known magnet or with a U, 83 quadrupole couplings lay typically 10% from the measured ones, but small ones can be far off, and in four salts with nearly degenerate d orbitals Fe's Mössbauer splittings were mostly 1.6 to 3 times too large."}, "notes": ["The gradients are for atoms at rest. Vzz is the tensor's principal value of largest size. A coupling is the size of eQVzz/h, for the isotope's tabulated quadrupole moment Q (Stone, IAEA, INDC(NDS)-0833, 2021). A site's number counts its element's sites in the structure's order.", "The gradients are those of the magnetic state, whose order, uneven filling of the orbitals or slight distortion can give a site a gradient or an asymmetry that the structure's symmetry forbids. Where it makes a site's atoms differ, the largest is given. An NQR line leaves out the hyperfine field of that order, which would split it.", "The remaining notes are on the crystal's structure and ground state.", "r²SCAN puts the magnetic metals Cr, Fe and Co too low in energy beside many of their compounds, so one that has been made can seem unstable, most of all where that element is among its competing phases.", "r²SCAN can give a metal moments that are too large, or that the real one lacks, and can choose the wrong order."], "caution": "Some of these results are doubtful; see the notes after them.", "structure": {"cell": {"a": 3.856, "b": 3.941, "c": 15.324}, "sites": [["Sc", "1a", 0, 0, 0], ["Sc", "1b", 0, 0.5, 0.4866], ["Sc", "1c", 0.5, 0, 0.2009], ["Sc", "1d", 0.5, 0.5, 0.6943], ["Fe", "1a", 0, 0, 0.7843], ["Ge", "1a", 0, 0, 0.3456], ["Ge", "1a", 0, 0, 0.634], ["Ge", "1b", 0, 0.5, 0.1587], ["Ge", "1b", 0, 0.5, 0.8631], ["Ge", "1c", 0.5, 0, 0.5267], ["Ge", "1c", 0.5, 0, 0.8659], ["Ge", "1d", 0.5, 0.5, 0.0485], ["Ge", "1d", 0.5, 0.5, 0.3413]], "relaxed_in": "r²SCAN", "starting_structure": "a guess, made by putting other elements into a known structure and scaling its cell"}, "values": {"sites": {"Sc1": {"Vzz_1e21_V_per_m2": -0.83, "asymmetry": 0.72, "Vzz_axis": "along a", "isotope": "45Sc", "quadrupole_coupling_size_MHz": 4.42, "highest_NQR_line_MHz": 0.896}, "Sc2": {"Vzz_1e21_V_per_m2": 0.59, "asymmetry": 0.57, "Vzz_axis": "along b", "isotope": "45Sc", "quadrupole_coupling_size_MHz": 3.12, "highest_NQR_line_MHz": 0.646}, "Sc3": {"Vzz_1e21_V_per_m2": -0.4, "asymmetry": 0.02, "Vzz_axis": "along a", "isotope": "45Sc", "quadrupole_coupling_size_MHz": 2.15, "highest_NQR_line_MHz": 0.461}, "Sc4": {"Vzz_1e21_V_per_m2": 1.36, "asymmetry": 0.33, "Vzz_axis": "along c", "isotope": "45Sc", "quadrupole_coupling_size_MHz": 7.24, "highest_NQR_line_MHz": 1.53}, "Fe": {"Vzz_1e21_V_per_m2": -2.44, "asymmetry": 0.04}, "Ge1": {"Vzz_1e21_V_per_m2": -9.42, "asymmetry": 0.04, "isotope": "73Ge", "quadrupole_coupling_size_MHz": 44.6, "highest_NQR_line_MHz": 7.44}, "Ge2": {"Vzz_1e21_V_per_m2": 4.04, "asymmetry": 0.16, "isotope": "73Ge", "quadrupole_coupling_size_MHz": 19.2, "highest_NQR_line_MHz": 3.19}, "Ge3": {"Vzz_1e21_V_per_m2": 11.4, "asymmetry": 0.83, "isotope": "73Ge", "quadrupole_coupling_size_MHz": 53.8, "highest_NQR_line_MHz": 8.44}, "Ge4": {"Vzz_1e21_V_per_m2": 16.6, "asymmetry": 0.23, "isotope": "73Ge", "quadrupole_coupling_size_MHz": 78.9, "highest_NQR_line_MHz": 13.1}, "Ge5": {"Vzz_1e21_V_per_m2": -11.1, "asymmetry": 0.74, "isotope": "73Ge", "quadrupole_coupling_size_MHz": 52.6, "highest_NQR_line_MHz": 8.37}, "Ge6": {"Vzz_1e21_V_per_m2": 18.7, "asymmetry": 0.2, "isotope": "73Ge", "quadrupole_coupling_size_MHz": 88.6, "highest_NQR_line_MHz": 14.7}, "Ge7": {"Vzz_1e21_V_per_m2": 9.69, "asymmetry": 0.86, "isotope": "73Ge", "quadrupole_coupling_size_MHz": 45.9, "highest_NQR_line_MHz": 7.17}, "Ge8": {"Vzz_1e21_V_per_m2": -11.2, "asymmetry": 0.0, "isotope": "73Ge", "quadrupole_coupling_size_MHz": 53.0, "highest_NQR_line_MHz": 8.83}}}, "ground_state": {"method": "r²SCAN", "program": "dft", "energy_above_hull_meV_per_atom": 77, "magnetic_order": "antiferromagnetic"}, "notes_on_the_results": {"notes": ["At Sc3, a coarser mesh of k-points changes the gradient by 6%.", "At Fe, Ge1, Ge2, Ge3, Ge4, Ge5, Ge6, Ge7 and Ge8, a coarser mesh of k-points may change the gradient by up to a quarter, or by 0.04 × 10²¹ V/m² where it is small.", "Where the asymmetry is near 1, Vzz's sign and axis say little."]}, "run_times": {"this_property": ["r²SCAN single point with electric field gradients, 2 runs (26 atoms, spin-polarised): 2.7 min (128 k-points) and 5.5 min (256 k-points) on 16 vCPUs (Intel Xeon)."]}}